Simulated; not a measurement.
{"formula": "La3In", "space_group": "I4/mmm", "property": "magnetic ground state among collinear orders", "method": {"name": "r²SCAN", "program": "dft", "known_error": "On metals with no moment on V to Ni or in an f shell in our tests, it told rightly whether a magnet has a net moment or is an antiferromagnet in 4 of 7, gave moments to 7 of 18 that have no magnetic order, and made weak magnets' moments several times too large. Its competing phases and elements may have used any of our builds. Put on one zero, their energies agreed within 0.13 meV per atom in nine of ten, but about one magnetic run in fifty ended in another state."}, "notes": ["The moments are spins alone, and a site's is that within a sphere whose radius is about 0.4 of its atom's shortest bond.", "A label such as La1 counts that element's sites, in the structure's order.", "The polarisation is averaged over about 0.1 eV."], "caution": "Some of these results are doubtful; see the notes after them.", "structure": {"cell": {"a": 4.992, "c": 10.44}, "sites": [["La", "2a", 0, 0, 0], ["La", "4d", 0, 0.5, 0.25], ["In", "2b", 0, 0, 0.5]], "relaxed_in": "r²SCAN", "starting_structure": "a calculated one from the Alexandria database"}, "values": {"magnetic_order": "ferromagnetic", "kind_of_order_is_decided_in_this_method": false, "net_moment_μB_per_formula_unit": 0.7, "magnetisation_T": 0.063, "site_moments_μB": {"La1": 0.12, "La2": 0.16}, "spin_polarisation_at_fermi_level_percent": 18, "list_of_orders": [{"order": "parallel spins", "energy_meV_per_magnetic_atom": 0}, {"order": "no moments", "energy_meV_per_magnetic_atom": 0.6}]}, "ground_state": {"method": "r²SCAN", "program": "dft", "energy_above_hull_meV_per_atom": 25}, "notes_on_the_results": {"notes": ["By their coarse meshes of k-points, the list's energies can be several meV off.", "The crystal lies 25 meV per atom above another structure of this formula, one built by analogy with a form of Pr₃In, in space group P6_3/mmc.", "Another structure of this formula, a measured one (COD 1538828) in space group Pm-3m, lies 19 meV per atom below the crystal.", "The magnetic order is undecided, since the lowest states are too close to rank with confidence. One of them has no moments, and the values are for another. DFT often gives a metal weak moments that the real one lacks, so this one's may not be real.", "This is the lowest state found from nine collinear starts. The list's distances and energies, per La, are from rougher runs with fewer k-points, on the structure relaxed from parallel spins. With the two compared states relaxed and with the full k-points, the best other state lies 1.4 meV per La higher."]}}